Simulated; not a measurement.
{"title": "F₂ breaking the Ge–Ge back bond of (*Ge)₂(*GeH)GeH, on Ge(100)-(2×1), with one H on each dimer atom", "sort": "cleavage of a back bond", "process": "chemical etching, by neutral molecules or atoms in a vacuum, with no ions, light or solvent", "equation": "(*Ge)₂(*GeH)GeH + F₂(g) → (*Ge)(*GeH)GeHF + *GeF", "notation": "A star marks an atom that is bound to the rest of the solid, a dot a dangling bond, and (g) one molecule or atom in the gas.", "surface": "Ge(100)-(2×1), with one H on each dimer atom.", "molecules": ["F₂, fluorine"], "series": [{"series": "A molecule breaks one of a surface atom's bonds (the proton's relay: none; the surface: Ge(100)-(2×1), with one H on each dimer atom; the site: 1; the bond: to *Ge (a back bond); the atom's end groups: H; the atom's bonds to the solid: 3)", "what_changes": "the etchant", "here": "F₂"}, {"series": "A molecule breaks one of a surface atom's bonds (the etchant: F₂; the proton's relay: none; the surface: Ge(100)-(2×1), with one H on each dimer atom; the site: 1; the atom's end groups: H; the atom's bonds to the solid: 3; the kind of bond: one to the solid)", "what_changes": "the bond", "here": "to *Ge (a back bond)"}, {"series": "A molecule breaks one of a surface atom's bonds (the etchant: F₂; the proton's relay: none; the surface: Ge(100)-(2×1), with one H on each dimer atom; the site: 1; the bond: to *Ge (a back bond); the atom's bonds to the solid: 3)", "what_changes": "the atom's end groups", "here": "H"}, {"series": "A molecule breaks one of a surface atom's bonds (the etchant: F₂; the proton's relay: none; the atom's end groups: H; the atom's bonds to the solid: 3; the kind of bond: one to the solid)", "what_changes": "the surface and its site, and where an atom has unlike bonds the one that breaks", "here": "Ge(100)-(2×1), with one H on each dimer atom; site 1; (*Ge)₂(*GeH)GeH; bond to *Ge (a back bond)"}], "method": {"slab": "The slab was cut from the bulk crystal, with 7 atomic layers and an H-capped back. The lowest 2 layers and their H are held. For this record DFT relaxed all but the 32 held atoms of the slab's 80 (Ge₅₆H₂₄), in a periodic cell of 11.31 by 11.31 Å at 90° (1.28 nm²) that is 25 Å high. The cell's sides and the held atoms' places were set beforehand, with our DFT code, another plane-wave PAW code.", "dft": "Plane-wave PAW DFT in VASP 6.6.1, with a cutoff of 500 eV, a 2×2 mesh of k-points shifted from Γ by 0.5 and 0.5 of a step, Gaussian smearing of 0.01 eV and a dipole correction. Each gas is one molecule in a box, at the same cutoff. The PAW datasets are VASP's F_GW_new, Ge_GW, Ge_d and H_GW, whose projectors are applied in real space on slabs. Of an element's two, the one with the d shell as valence is for its atoms in the bonds that the search named, those that leave, those bound to N, O or F before the step, and a gas's. Structures were converged on r²SCAN+rVV10's own forces, to 0.03 eV/Å unless a doubt says otherwise, by our optimiser, in which a learned potential only chooses the next point. Each energy is then a single point from a fresh start, with its total moment held at a whole number. Where a closed shell on a slab had orbitals that polarise easily, or a narrow gap, a start with opposed moments was tried too, and a triplet if that won, if the gap was narrow or, in r²SCAN+rVV10, if one atom had filled and empty levels close together. A molecule with a small gap was tried at other total moments. Other methods began from r²SCAN+rVV10's moments, and on a slab kept an open shell's total. The lowest state is given, and that search can miss a lower one. The values in HSE06-D3(BJ), rev-vdW-DF2 and RPBE are such single points on r²SCAN+rVV10's structures, and not those methods' own minima or saddles. RPBE has no dispersion term, so can put a state that dispersion binds, as it does a large adsorbed molecule, far too high. Short launches in RPBE start each run, seed its spins, and print the charges of r²SCAN+rVV10's orbitals, which they then hold still. Their energies and forces, of which VASP can warn, aren't used. HSE06's exact exchange is on VASP's coarser grid (PRECFOCK = Fast), which by an estimate puts about 1% of such cases off by 0.02 to 0.05 eV, or over 10% of a small value.", "search": "Paths were searched with the potential PET-MAD (PET-MAD-S 1.6, learned from r²SCAN without spin), with D3(BJ) added. From 2 choices of reacting atoms it relaxed 80 poses with the bonds half made, tried to climb from 15 of them to saddles, and drove the bonds from 26 other starts, and found 0 paths. A path, or another reaction altogether, may exist. Beside those counts, a second search from 31 new starts, with another learned potential, offered DFT no further path. Paths that begin after some other reaction were refused. That was so for 25 of the first search's tries, so another reaction may come first. Products with no other broken bond were also sought from every side of the bond. A further try sought open lines along which to lead the etchant to the bond, but none looked promising in PET-MAD, so DFT followed none.", "zero_point_terms": "They are harmonic, from the vibrations of 12 atoms at and around the reacting bonds, with all the others held. DFT's are from central differences of 0.03 Å, which soften the turning of an X–H, so that a free H₂'s or HF's reads up to about 200i cm⁻¹. "}, "known_errors": ["Where 17 saddles from the same search were set against experiments, mostly for small molecules on silicon and metals, r²SCAN+rVV10's energy from the gas was off by 0.38 eV on average (70% of their mean size), and too low in 16. Against seven measured activation energies of eliminations from silanes, halodisilanes and germanes in the gas, r²SCAN+rVV10 with zero-point terms was off by 0.18 eV on average (8%), and missed our mark on the changes between like reactions (0.28 eV off, or about 100% of their mean size). On those molecules ωB97M-V (7%) and CCSD(T) (5%) met our marks. The highest step of one atom's removal didn't predict the measured activation energies of eight whole etches of Si and SiO₂, and missed our mark. Three of those, all by halogens or their atoms, had a stage for which no path to a stable product was found, and the other five were off by 0.8 eV on average (about 80%). These checks, and any counts of repeated searches, are from calculations in our DFT code, another code. The quickest 26 of 28 steps that were searched afresh in both codes had the same sort of outcome, though in one a search found only a part of the path. Their r²SCAN+rVV10 barriers and other energies differed by a mean 0.018 eV (under 2%), and by at most 0.05 eV but for two reaction energies (0.13 and 0.28 eV), whose searches probably found different products. The other 2 weren't compared.", "In a random 44 steps with a whole barrier, a harder search from another seed moved that by a mean 0.04 eV (3%), and lowered no highest saddle by over 0.05 eV, but in two it found only a barrier 0.3 or 0.5 eV (5 or 48%) higher. Of eight with a partial or stray path, it lowered one by 1.05 eV (75% of those barriers' mean). Of 11 with no barrier, it gave a saddle in one. ", "Energies are electronic ones, extrapolated to no smearing, with no zero-point, thermal or entropy terms and no spin–orbit coupling. They hold for this slab and coverage, and the slab's size wasn't varied for this case."], "doubts": ["In this step both of the molecule's halves form new bonds. A step in which one atom is taken and the rest escapes as a radical wasn't searched, and may be easier."], "reacting_bonds": {"mechanism_searched": "The reacting Ge atom gains F, and the Ge atom from which it parts gains F.", "where_the_product's_search_began": "directly", "bonds_to_form": ["Ge49–F81", "Ge42–F82"], "bonds_to_break": ["F81–F82", "Ge49–Ge42"]}, "outcome": "No path for this step was found, so the barrier is unknown. The search ended thus: “The search with the potential found no path.” The product is the lowest that a separate search with the potential found, relaxed by DFT.", "values": [{"quantity": "barrier", "definition": "No path was found.", "eV": null}, {"quantity": "reaction energy", "definition": "The energy of the surface after the step less that of the reactants apart. It's negative where the step releases energy.", "eV": {"r²SCAN+rVV10": -5.54, "HSE06-D3(BJ)": -5.3, "rev-vdW-DF2": -5.31, "RPBE": -4.84}, "agreement": "The slab's 3 methods with dispersion agree on the sign, and span 0.24 eV, or 4% of r²SCAN+rVV10's value. RPBE, without dispersion, has the same sign as r²SCAN+rVV10.", "zero_point_term_to_add_eV": {"r²SCAN+rVV10": 0.04}}], "states": {"about": "All of these are r²SCAN+rVV10's, unless a key names another method. An atom's number is its place in the cell, and a bonded neighbour is any atom within about 1.3 times the sum of the covalent radii, which at a saddle can be a mere contact. Energies count from the surface before the step, with any arriving gas far away. Stiff vibrations are the harmonic ones above 1300 cm⁻¹, of the atoms around the reacting bonds alone. A slab's gap and edges are those of the whole thin slab at its k-points, surface states and underside included, so they aren't the material's own. Those points omit Γ, so they can overstate even the slab's gap, and serve only to compare states. Where a molecule has no bound empty level, its LUMO is a state of its box. The dipole is the whole cell's, and is positive where its positive end is on top. Bader's charges are left out where their basins were doubtful, and on a slab with covalent bonds between like atoms, where their signs can mislead. Hirshfeld's are on another scale, and are usually several times smaller. ", "in_order": [{"state": "the surface before the step", "is": "a minimum", "lengths_Å": {"Ge49–Ge42": 2.45}, "stiff_vibrations_per_cm": [2051, 2074, 2078], "bonded_neighbours_Å": {"Ge42": "Ge37 2.44, Ge49 2.45, Ge50 2.45, Ge34 2.48", "Ge49": "H73 1.54, Ge41 2.45, Ge42 2.45, Ge52 2.50"}, "hirshfeld_charges_e": {"Ge42": 0.0, "Ge49": 0.06}, "gap_eV": {"r²SCAN+rVV10": 1.38, "HSE06-D3(BJ)": 1.75}, "band_edges_from_the_vacuum_eV": {"r²SCAN+rVV10": {"highest_filled": -4.93, "lowest_empty": -3.54}, "HSE06-D3(BJ)": {"highest_filled": -5.11, "lowest_empty": -3.36}}, "dipole_e_Å": -0.02}, {"state": "the arriving gas", "is": "a molecule of F₂", "lengths_Å": {"F81–F82": 1.4}, "bonded_neighbours_Å": {"F81": "F82 1.40", "F82": "F81 1.40"}, "hirshfeld_charges_e": {"F81": 0.0, "F82": 0.0}, "homo_lumo_gap_eV": {"r²SCAN+rVV10": 4.66, "HSE06-D3(BJ)": 7.13}}, {"state": "the surface after the step", "is": "a minimum", "energy_eV": -5.54, "lengths_Å": {"Ge49–F81": 1.76, "Ge42–F82": 1.8, "F81–F82": 2.55, "Ge49–Ge42": 3.92}, "stiff_vibrations_per_cm": [2006, 2071, 2111], "bonded_neighbours_Å": {"Ge42": "F82 1.80, Ge34 2.43, Ge50 2.44, Ge37 2.45", "Ge49": "H73 1.55, F81 1.76, Ge52 2.47, Ge41 2.52", "F81": "Ge49 1.76", "F82": "Ge42 1.80"}, "hirshfeld_charges_e": {"Ge42": 0.16, "Ge49": 0.25, "F81": -0.25, "F82": -0.21}, "gap_eV": {"r²SCAN+rVV10": 1.44, "HSE06-D3(BJ)": 1.8}, "band_edges_from_the_vacuum_eV": {"r²SCAN+rVV10": {"highest_filled": -5.3, "lowest_empty": -3.87}, "HSE06-D3(BJ)": {"highest_filled": -5.5, "lowest_empty": -3.69}}, "dipole_e_Å": -0.26}]}, "structures": {"about": "Positions in Å of the reacting groups and the atoms that hold them, with the vacuum along +z. The minima and saddles are r²SCAN+rVV10's. The slab is periodic in its plane, so two bonded atoms may be printed a cell apart.", "the surface before the step": "Ge34 5.66 8.48 12.73; Ge37 8.48 5.66 12.46; Ge41 4.33 4.16 14.02; Ge42 7.15 6.99 14.02; Ge49 6.19 5.13 15.28; Ge50 9.02 7.95 15.28; Ge52 7.96 3.36 15.28; H73 5.81 5.51 16.73", "the surface after the step": "Ge34 5.65 8.63 12.58; Ge37 8.44 5.62 12.49; Ge41 4.37 4.09 14.21; Ge42 7.20 7.25 13.84; Ge49 6.08 4.22 16.06; Ge50 9.00 7.97 15.32; Ge52 8.14 3.06 15.36; H73 5.46 3.35 17.19; F81 6.55 5.64 17.00; F82 5.83 6.48 14.70"}, "run_times": ["search for the step's paths with the learned potential PET-MAD and D3(BJ), 2 runs (82 atoms): 262 to 4,772 s each on 16 vCPUs (AMD EPYC, Intel Xeon).", "starts for a second search with the learned potential PET-MAD and D3(BJ), 2 runs (82 atoms): 159 to 249 s each on 8 vCPUs (AMD EPYC, Intel Xeon).", "searches for saddles and their ends with a learned potential, and not DFT, 2 runs (82 atoms): 34 to 264 s each on one shared H100.", "search for the lowest product with the learned potential PET-MAD and D3(BJ) (82 atoms): 181 s on 16 vCPUs (AMD EPYC).", "r²SCAN+rVV10 relaxation in VASP, with the learned potential PET-MAD choosing the steps, 3 runs (80 to 82 atoms): 279 to 430 s each on 32 vCPUs (AMD EPYC, Intel Xeon).", "r²SCAN+rVV10 single point in VASP, after a rough start in RPBE, 7 runs (80 to 82 atoms): 227 to 10,558 s each on 32 vCPUs (AMD EPYC, Intel Xeon).", "r²SCAN+rVV10 relaxation of a molecule in VASP, with the learned potential PET-MAD choosing the steps (2 atoms): 123 s on 8 vCPUs (AMD EPYC).", "r²SCAN+rVV10 single point of a molecule in VASP, after a rough start in RPBE (2 atoms): 95 s on 8 vCPUs (AMD EPYC).", "rev-vdW-DF2 single point of a molecule in VASP, after a rough start in RPBE (2 atoms): 82 s on 8 vCPUs (AMD EPYC).", "RPBE single point of a molecule in VASP, after a rough start in RPBE (2 atoms): 48 s on 8 vCPUs (AMD EPYC).", "HSE06-D3(BJ) single point of a molecule in VASP, after a rough start in RPBE (2 atoms): 30 s on 8 vCPUs (AMD EPYC).", "rev-vdW-DF2 single point in VASP, after a rough start in RPBE, 3 runs (80 to 82 atoms): 187 to 1,557 s each on 16 vCPUs (AMD EPYC).", "RPBE single point in VASP, after a rough start in RPBE, 3 runs (80 to 82 atoms): 113 to 2,163 s each on 16 vCPUs (AMD EPYC, Intel Xeon).", "HSE06-D3(BJ) single point in VASP, after a rough start in RPBE, 3 runs (80 to 82 atoms): 812 to 2,936 s each on 32 vCPUs (AMD EPYC, Intel Xeon).", "r²SCAN+rVV10 force constants by finite differences in VASP, 4 runs (80 to 82 atoms): 4,689 to 8,520 s each on 32 vCPUs (AMD EPYC, Intel Xeon).", "r²SCAN+rVV10 force constants by finite differences in VASP (2 atoms): 323 s on 8 vCPUs (AMD EPYC).", "r²SCAN+rVV10 search for saddles and their ends in VASP, with the learned potential PET-MAD choosing the steps, 2 runs (82 atoms): 7,449 to 22,245 s each on 32 vCPUs (AMD EPYC, Intel Xeon).", "search for open lines to the bond with the learned potential PET-MAD and D3(BJ) (82 atoms): 297 s on 16 vCPUs (Intel Xeon).", "search for an intact product with the learned potential PET-MAD and D3(BJ) (82 atoms): 207 s on 16 vCPUs (Intel Xeon)."]}